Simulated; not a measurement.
{"subject": "A step of wet etching: the Si–N bond of Si(CH₃)(NH₂)₂–NHSiH₃, attacked in water by HF with H₃O⁺, with 3 further water molecules", "context": "The cluster is a free molecule that stands for one site of SiCN, with no lattice to hold it. The etchant is met in acidified HF. Clusters and etchants are crossed systematically, so this needn't be a workable etch, and one step's rate isn't a film's etch rate.", "cluster_smiles": "C[Si:1](N)(N)[NH:2][SiH3]", "etchant_smiles": "[FH:3].[OH3+]", "numbered_atoms": "1 is the centre, 2 leaves it, and 3 or an atom like it attacks. Protons on N, O, S and halogens are free to move, so the names are of the starting forms.", "total_charge": 1, "method": {"search": "A learned potential (OrbMol-v2), with a correction for the solvent that we fitted to DFT, searched at random for the complexes, intermediates and saddles, with protons passing directly or by way of the other molecules. It kept only paths on which the named etchant breaks the named bond, though a water may bind the centre too, and which leave the cluster's other bonds whole. So an attack by another of the molecules, on another bond or on a capping group may be faster. Most of that search ran on a quicker network that we taught to copy the potential, which then refined the lowest. All structures are closed shells, so no path by way of radicals, or of the solid's own electrons and holes, was searched.", "structures_and_vibrations": "B3LYP-D4 in PySCF, in a C-PCM continuum of water with SMD's radii (but at least 2 Å for metals), then converged the lowest candidates, followed each saddle downhill to both its ends by relaxations in short steps, and gave the vibrations, by differences of its forces. Its basis is def2-SVP on H to F, and def2-TZVP on heavier atoms without the main groups' f functions, with diffuse functions on N, chalcogens and halogens. Every structure, vibration and energy here is from DFT or beyond. ", "energies": "Final energies are single points by PySCF, in the def2-TZVPD basis with density fitting, in SMD's continuum of water at 25 °C, with SMD18's radii for Br and I and at least 2 Å for each metal. Elements past Kr have def2's scalar-relativistic core potentials, and there is no other relativity, no spin–orbit coupling and no counterpoise correction. The second continuum is C-PCM, with 1.2 times the van der Waals radii (1.32 Å for H, and at least 2.4 Å for metals) and no surface tensions. The values in a vacuum are on the same structures. There most ions with two or more negative charges don't bind their last electrons, which only the basis holds in. CCSD(T) is a composite estimate of its basis limit in a vacuum, with ωB97M-V's solvation energy added: Hartree–Fock in quadruple zeta, MP2's correlation extrapolated from triple and quadruple zeta (both by PySCF), and Psi4's DLPNO-CCSD(T) less its local MP2 in triple zeta, with its normal cut-offs, but for a tight one on pairs and looser ones on triples. The bases are jun-cc-pV(n+d)Z for H, B to F and Al to Cl, cc-pwCVnZ for the d block, and aug-cc-pwCVnZ less its highest diffuse shell for the heavier p block, with core potentials from Cu on. The d block's outer cores and the heavier p block's d shells are correlated, and other cores are frozen. On 14 small reactions of ours, the local approximation was 0.014 eV (0.6% of their mean size) from canonical CCSD(T) on average, and at most 0.04 eV (3%), and bound every complex a little too weakly.", "charges_and_bond_orders": "Charges, Wiberg's bond orders (both in intrinsic atomic orbitals) and frontier levels are ωB97M-V's in SMD. Atoms are numbered by their lines in that point's own structure, and angles are in degrees.", "free_energies": "A free energy adds to each method's energy the zero-point and thermal terms of a rigid rotor and harmonic oscillator, with Grimme's free-rotor entropy for soft modes, at 1 mol/L. Each state is the lowest arrangement that was found for it, with no symmetry number or entropy of conformers, so values are for one bond. Changes of conformer and of hydrogen bonds, the moves of protons away from an intermediate's centre or within the reactants' and products' complexes, and a metal's uptake of water are all taken to be fast.", "barriers_and_rates": "The barrier is the largest rise in free energy along the path, from the separate reactants, their complex, or any intermediate that is reached before that rise's top. B3LYP-D4, with estimated thermal terms, judges which minima off the path are so reached. But where such a minimum seemed deep enough to raise the barrier, and its way in lay within about 30 kJ/mol of that top, ωB97M-V at 25 °C settles it for all methods. Every method's barrier is along the path that is lowest by ωB97M-V, which needn't be its own lowest. Rates are Eyring's, with no tunnelling or recrossing. The continuum is that of pure water at 25 °C at every temperature, which is a rough stand-in for a hot or concentrated bath, and its own entropy is counted in the energy. Bringing molecules together costs a gas's entropy here, so a barrier from the separate reactants probably grows too fast with temperature, by roughly 15 kJ/mol in 100 K, and these rates give no reliable activation energy."}, "known_errors": "These calculations missed their check against measurements, in every method. On 31 measured rates of molecules in water, ωB97M-V's barriers are 13 kJ/mol (17%) off on average, which is over a hundredfold in rate. It orders 49 of 53 clearly different pairs of molecules' rates rightly, but its differences are about as far off as the measured ones are large. Against 19 etch rates of Si, Ge and their compounds, each taken as one site's barrier, it's 27 kJ/mol (30%) off, and orders only 16 of 21 clear pairs rightly, so it doesn't predict selectivities. Its 22 activation energies are 30 kJ/mol (51%) too low on average. No molecule tested an oxidation, fluoride's attack on Si, or any bond of Si or Ge but Si–O, and nothing tested HfO₂, ZrO₂, a low-k film or any III–V compound but AlN. For Si–N bonds, ωB97M-V's barriers are 38 kJ/mol (40%) too low on average against six etch rates of silicon nitride, and they wrongly make it faster than silica in dilute HF. In our own tests, three new searches in place of the one, with an earlier and less thorough way of following them up, moved 102 barriers by 4 kJ/mol (6%) on average, 13 of them by over 10, and by at most 26. Converging and vibrating the structures again in a triple-zeta basis on every atom moved 21 smaller cases' barriers by 1.2 kJ/mol (1.4%) on average, and by at most 4. The forces leave out the grid's response. Adding it, on a finer grid, moved 34 structures' free energies by 0.3 kJ/mol on average (0.4% of a typical barrier), and by at most 3.", "separate_reactants": {"about": "The zero of every level is the cluster alone at 1 mol/L, and the etchant together with its waters at 1 mol/L, each in the continuum. That leaves out the coming together of HF and H₃O⁺ from a dilute bath, whose free energy is +21 kJ/mol by ωB97M-V at 1 mol/L, from three waters round each.", "cluster": {"centre": "Si2", "centre's_charge": 1.68, "centre's_neighbours": [{"atoms": "Si2–N5", "group": "NH(Si), which leaves", "length_ang": 1.739, "bond_order": 0.75, "charge": -1.2, "hydrogen_bonds_accepted": 0}, {"atoms": "Si2–C1", "group": "CH₃", "length_ang": 1.864, "bond_order": 0.79, "charge": -0.93, "angle_from_the_leaving_atom": 107}, {"atoms": "Si2–N3", "group": "NH₂", "length_ang": 1.724, "bond_order": 0.81, "charge": -1.04, "hydrogen_bonds_accepted": 0, "angle_from_the_leaving_atom": 103}, {"atoms": "Si2–N4", "group": "NH₂", "length_ang": 1.727, "bond_order": 0.82, "charge": -1.05, "hydrogen_bonds_accepted": 0, "angle_from_the_leaving_atom": 118}], "highest_filled_eV": -9.227, "lowest_empty_eV": 0.889}, "etchant_with_its_waters": {"molecules": "HF + H₃O⁺ + 3 H₂O", "highest_filled_eV": -12.274, "imaginary_modes_counted_as_real_per_cm": ["30i"]}}, "mechanism": "associative: the centre takes a new group, and the bond breaks afterwards", "lowest_path_found": [{"point": "the reactants' complex", "molecules": "Si₂CH₁₃N₃²⁺ + F⁻ + 4 H₂O", "free_energy_at_25_C_kJ_per_mol": {"ωB97M-V": -36.5, "PBE0-D3(BJ)": -43.6, "r²SCAN-D4": -38.3, "LC-ωPBE-D3(BJ)": -41.4, "ωB97M-V in C-PCM": -42.0}, "energy_without_thermal_terms_by_ωB97M-V_kJ_per_mol": -112.0, "centre": "Si2", "centre's_charge": 1.72, "centre's_neighbours": [{"atoms": "Si2–N5", "group": "NH(Si), which leaves", "length_ang": 1.686, "bond_order": 0.91, "charge": -1.17, "hydrogen_bonds_accepted": 0}, {"atoms": "Si2–C1", "group": "CH₃", "length_ang": 1.827, "bond_order": 0.91, "charge": -0.91, "angle_from_the_leaving_atom": 118}, {"atoms": "Si2–N3", "group": "NH₃", "length_ang": 1.81, "bond_order": 0.65, "charge": -0.82, "hydrogen_bonds_accepted": 0, "angle_from_the_leaving_atom": 108}, {"atoms": "Si2–N4", "group": "NH₃", "length_ang": 1.822, "bond_order": 0.61, "charge": -0.81, "hydrogen_bonds_accepted": 0, "angle_from_the_leaving_atom": 110}]}, {"point": "saddle 1", "what": "Between the two ends of its descents, Si2–F7 forms.", "unstable_mode_per_cm": "122i", "that_mode_mostly_changes": ["Si2–F7"], "free_energy_at_25_C_kJ_per_mol": {"ωB97M-V": -29.3, "PBE0-D3(BJ)": -24.5, "r²SCAN-D4": -27.1, "LC-ωPBE-D3(BJ)": -28.2, "ωB97M-V in C-PCM": -29.4}, "energy_without_thermal_terms_by_ωB97M-V_kJ_per_mol": -113.8, "centre": "Si2", "centre's_charge": 1.71, "centre's_neighbours": [{"atoms": "Si2–N5", "group": "NH(Si), which leaves", "length_ang": 1.688, "bond_order": 0.92, "charge": -1.15, "hydrogen_bonds_accepted": 0}, {"atoms": "Si2–C1", "group": "CH₃", "length_ang": 1.849, "bond_order": 0.85, "charge": -0.92, "angle_from_the_leaving_atom": 109}, {"atoms": "Si2–N3", "group": "NH₃", "length_ang": 1.831, "bond_order": 0.61, "charge": -0.78, "hydrogen_bonds_accepted": 0, "angle_from_the_leaving_atom": 118}, {"atoms": "Si2–N4", "group": "NH₃", "length_ang": 1.829, "bond_order": 0.6, "charge": -0.78, "hydrogen_bonds_accepted": 0, "angle_from_the_leaving_atom": 116}, {"atoms": "Si2–F7", "group": "F", "length_ang": 2.413, "bond_order": 0.12, "charge": -0.67, "hydrogen_bonds_accepted": 2, "angle_from_the_leaving_atom": 76}]}, {"point": "intermediate 1", "what": "an adduct", "molecules": "Si₂CH₁₃N₃F⁺ + 4 H₂O", "free_energy_at_25_C_kJ_per_mol": {"ωB97M-V": -104.2, "PBE0-D3(BJ)": -98.2, "r²SCAN-D4": -98.8, "LC-ωPBE-D3(BJ)": -102.6, "ωB97M-V in C-PCM": -108.1}, "energy_without_thermal_terms_by_ωB97M-V_kJ_per_mol": -185.9, "centre": "Si2", "centre's_charge": 1.72, "centre's_neighbours": [{"atoms": "Si2–N5", "group": "NH(Si), which leaves", "length_ang": 1.72, "bond_order": 0.84, "charge": -1.16, "hydrogen_bonds_accepted": 0}, {"atoms": "Si2–C1", "group": "CH₃", "length_ang": 1.861, "bond_order": 0.82, "charge": -0.91, "angle_from_the_leaving_atom": 127}, {"atoms": "Si2–N3", "group": "NH₃", "length_ang": 1.993, "bond_order": 0.45, "charge": -0.78, "hydrogen_bonds_accepted": 0, "angle_from_the_leaving_atom": 90}, {"atoms": "Si2–N4", "group": "NH₃", "length_ang": 1.877, "bond_order": 0.55, "charge": -0.78, "hydrogen_bonds_accepted": 0, "angle_from_the_leaving_atom": 119}, {"atoms": "Si2–F7", "group": "F", "length_ang": 1.744, "bond_order": 0.45, "charge": -0.61, "hydrogen_bonds_accepted": 1, "angle_from_the_leaving_atom": 90}]}, {"point": "saddle 2", "what": "Between the two ends of its descents, H25 moves from N4 to O10 and H26 moves from O10 to O8.", "unstable_mode_per_cm": "622i", "that_mode_mostly_changes": ["O8–H26", "O10–H26"], "free_energy_at_25_C_kJ_per_mol": {"ωB97M-V": -55.9, "PBE0-D3(BJ)": -60.5, "r²SCAN-D4": -65.8, "LC-ωPBE-D3(BJ)": -59.1, "ωB97M-V in C-PCM": -56.4}, "energy_without_thermal_terms_by_ωB97M-V_kJ_per_mol": -133.8, "note": "By ωB97M-V, with the thermal terms, it lies under a neighbouring minimum, and so is no barrier from that side.", "centre": "Si2", "centre's_charge": 1.7, "centre's_neighbours": [{"atoms": "Si2–N5", "group": "NH(Si), which leaves", "length_ang": 1.764, "bond_order": 0.74, "charge": -1.15, "hydrogen_bonds_accepted": 1}, {"atoms": "Si2–C1", "group": "CH₃", "length_ang": 1.869, "bond_order": 0.8, "charge": -0.91, "angle_from_the_leaving_atom": 119}, {"atoms": "Si2–N3", "group": "NH₃", "length_ang": 2.037, "bond_order": 0.4, "charge": -0.77, "hydrogen_bonds_accepted": 0, "angle_from_the_leaving_atom": 88}, {"atoms": "Si2–N4", "group": "NH₂", "length_ang": 1.776, "bond_order": 0.72, "charge": -0.95, "hydrogen_bonds_accepted": 1, "angle_from_the_leaving_atom": 121}, {"atoms": "Si2–F7", "group": "F", "length_ang": 1.754, "bond_order": 0.45, "charge": -0.61, "hydrogen_bonds_accepted": 1, "angle_from_the_leaving_atom": 89}], "other_changing_bonds": [{"atoms": "N4–H25", "length_ang": 1.56, "bond_order": 0.23}, {"atoms": "O8–H26", "length_ang": 1.234, "bond_order": 0.4}, {"atoms": "O10–H25", "length_ang": 1.059, "bond_order": 0.61}, {"atoms": "O10–H26", "length_ang": 1.184, "bond_order": 0.45}]}, {"point": "intermediate 2", "what": "an adduct", "molecules": "Si₂CH₁₂N₃F + H₃O⁺ + 3 H₂O", "free_energy_at_25_C_kJ_per_mol": {"ωB97M-V": -52.2, "PBE0-D3(BJ)": -54.6, "r²SCAN-D4": -58.0, "LC-ωPBE-D3(BJ)": -53.5, "ωB97M-V in C-PCM": -52.6}, "energy_without_thermal_terms_by_ωB97M-V_kJ_per_mol": -138.3, "centre": "Si2", "centre's_charge": 1.7, "centre's_neighbours": [{"atoms": "Si2–N5", "group": "NH(Si), which leaves", "length_ang": 1.778, "bond_order": 0.71, "charge": -1.14, "hydrogen_bonds_accepted": 1}, {"atoms": "Si2–C1", "group": "CH₃", "length_ang": 1.87, "bond_order": 0.8, "charge": -0.91, "angle_from_the_leaving_atom": 118}, {"atoms": "Si2–N3", "group": "NH₃", "length_ang": 2.039, "bond_order": 0.4, "charge": -0.77, "hydrogen_bonds_accepted": 0, "angle_from_the_leaving_atom": 88}, {"atoms": "Si2–N4", "group": "NH₂", "length_ang": 1.757, "bond_order": 0.77, "charge": -0.98, "hydrogen_bonds_accepted": 1, "angle_from_the_leaving_atom": 121}, {"atoms": "Si2–F7", "group": "F", "length_ang": 1.755, "bond_order": 0.44, "charge": -0.61, "hydrogen_bonds_accepted": 1, "angle_from_the_leaving_atom": 88}]}, {"point": "saddle 3", "what": "Between the two ends of its descents, H24 moves from O8 to N5.", "unstable_mode_per_cm": "942i", "that_mode_mostly_changes": ["N5–H24", "O8–H24"], "free_energy_at_25_C_kJ_per_mol": {"ωB97M-V": -54.0, "PBE0-D3(BJ)": -57.6, "r²SCAN-D4": -61.4, "LC-ωPBE-D3(BJ)": -57.1, "ωB97M-V in C-PCM": -56.4}, "energy_without_thermal_terms_by_ωB97M-V_kJ_per_mol": -132.1, "note": "By ωB97M-V, with the thermal terms, it lies under a neighbouring minimum, and so is no barrier from that side.", "centre": "Si2", "centre's_charge": 1.71, "centre's_neighbours": [{"atoms": "Si2–N5", "group": "NH(Si), which leaves", "length_ang": 1.817, "bond_order": 0.64, "charge": -1.06, "hydrogen_bonds_accepted": 1}, {"atoms": "Si2–C1", "group": "CH₃", "length_ang": 1.865, "bond_order": 0.81, "charge": -0.91, "angle_from_the_leaving_atom": 116}, {"atoms": "Si2–N3", "group": "NH₃", "length_ang": 2.03, "bond_order": 0.41, "charge": -0.77, "hydrogen_bonds_accepted": 0, "angle_from_the_leaving_atom": 88}, {"atoms": "Si2–N4", "group": "NH₂", "length_ang": 1.745, "bond_order": 0.8, "charge": -0.99, "hydrogen_bonds_accepted": 1, "angle_from_the_leaving_atom": 120}, {"atoms": "Si2–F7", "group": "F", "length_ang": 1.746, "bond_order": 0.45, "charge": -0.61, "hydrogen_bonds_accepted": 1, "angle_from_the_leaving_atom": 87}], "other_changing_bonds": [{"atoms": "N5–H24", "length_ang": 1.327, "bond_order": 0.4}, {"atoms": "O8–H24", "length_ang": 1.2, "bond_order": 0.44}]}, {"point": "intermediate 3", "what": "an adduct", "molecules": "Si₂CH₁₃N₃F⁺ + 4 H₂O", "free_energy_at_25_C_kJ_per_mol": {"ωB97M-V": -87.2, "PBE0-D3(BJ)": -81.7, "r²SCAN-D4": -82.0, "LC-ωPBE-D3(BJ)": -85.4, "ωB97M-V in C-PCM": -93.7}, "energy_without_thermal_terms_by_ωB97M-V_kJ_per_mol": -167.1, "centre": "Si2", "centre's_charge": 1.72, "centre's_neighbours": [{"atoms": "Si2–N5", "group": "NH₂(Si), which leaves", "length_ang": 2.004, "bond_order": 0.44, "charge": -0.94, "hydrogen_bonds_accepted": 0}, {"atoms": "Si2–C1", "group": "CH₃", "length_ang": 1.863, "bond_order": 0.81, "charge": -0.92, "angle_from_the_leaving_atom": 94}, {"atoms": "Si2–N3", "group": "NH₃", "length_ang": 1.959, "bond_order": 0.47, "charge": -0.77, "hydrogen_bonds_accepted": 0, "angle_from_the_leaving_atom": 172}, {"atoms": "Si2–N4", "group": "NH₂", "length_ang": 1.73, "bond_order": 0.82, "charge": -1.0, "hydrogen_bonds_accepted": 1, "angle_from_the_leaving_atom": 90}, {"atoms": "Si2–F7", "group": "F", "length_ang": 1.654, "bond_order": 0.58, "charge": -0.59, "hydrogen_bonds_accepted": 0, "angle_from_the_leaving_atom": 86}]}, {"point": "held point 1", "what": "No lower saddle was found for this part, in which Si2–N5 breaks. In its place this is the structure relaxed with Si2–N5 held apart, from which DFT falls to the bonded side when it's let go.", "force_left_on_that_bond_eV_per_ang": 0.08, "free_energy_at_25_C_kJ_per_mol": {"ωB97M-V": -68.2, "PBE0-D3(BJ)": -63.5, "r²SCAN-D4": -64.1, "LC-ωPBE-D3(BJ)": -63.0, "ωB97M-V in C-PCM": -74.7}, "energy_without_thermal_terms_by_ωB97M-V_kJ_per_mol": -129.3, "centre": "Si2", "centre's_charge": 1.84, "centre's_neighbours": [{"atoms": "Si2–N5", "group": "NH₂(Si), which leaves", "length_ang": 3.417, "bond_order": 0, "charge": -1.03, "hydrogen_bonds_accepted": 0}, {"atoms": "Si2–C1", "group": "CH₃", "length_ang": 1.83, "bond_order": 0.85, "charge": -0.93, "angle_from_the_leaving_atom": 82}, {"atoms": "Si2–N3", "group": "NH₃", "length_ang": 1.819, "bond_order": 0.6, "charge": -0.81, "hydrogen_bonds_accepted": 0, "angle_from_the_leaving_atom": 72}, {"atoms": "Si2–N4", "group": "NH₂", "length_ang": 1.706, "bond_order": 0.84, "charge": -1.02, "hydrogen_bonds_accepted": 1, "angle_from_the_leaving_atom": 70}, {"atoms": "Si2–F7", "group": "F", "length_ang": 1.617, "bond_order": 0.64, "charge": -0.58, "hydrogen_bonds_accepted": 0, "angle_from_the_leaving_atom": 169}]}, {"point": "the products' complex", "molecules": "SiCH₁₀N₂OF⁺ + SiH₅N + 3 H₂O", "free_energy_at_25_C_kJ_per_mol": {"ωB97M-V": -142.0, "PBE0-D3(BJ)": -135.3, "r²SCAN-D4": -142.5, "LC-ωPBE-D3(BJ)": -139.7, "ωB97M-V in C-PCM": -144.3}, "energy_without_thermal_terms_by_ωB97M-V_kJ_per_mol": -230.3, "centre": "Si2", "centre's_charge": 1.8, "centre's_neighbours": [{"atoms": "Si2–N5", "group": "NH₂(Si), which leaves", "length_ang": 4.356, "bond_order": 0, "charge": -1.0, "hydrogen_bonds_accepted": 1}, {"atoms": "Si2–C1", "group": "CH₃", "length_ang": 1.859, "bond_order": 0.8, "charge": -0.93}, {"atoms": "Si2–N3", "group": "NH₃", "length_ang": 1.958, "bond_order": 0.46, "charge": -0.76, "hydrogen_bonds_accepted": 0}, {"atoms": "Si2–N4", "group": "NH₃", "length_ang": 1.984, "bond_order": 0.44, "charge": -0.76, "hydrogen_bonds_accepted": 0}, {"atoms": "Si2–F7", "group": "F", "length_ang": 1.644, "bond_order": 0.59, "charge": -0.6, "hydrogen_bonds_accepted": 0}, {"atoms": "Si2–O9", "group": "OH", "length_ang": 1.645, "bond_order": 0.77, "charge": -0.89, "hydrogen_bonds_accepted": 1}]}], "another_path": {"mechanism": "associative: the centre takes a new group, and the bond breaks afterwards", "points": ["the reactants' complex", {"point": "saddle 4", "what": "Between the two ends of its descents, Si2–O11 forms.", "unstable_mode_per_cm": "66i", "that_mode_mostly_changes": ["Si2–O11"], "free_energy_at_25_C_kJ_per_mol": {"ωB97M-V": -26.2, "PBE0-D3(BJ)": -25.8, "r²SCAN-D4": -24.2, "LC-ωPBE-D3(BJ)": -29.6, "ωB97M-V in C-PCM": -31.1}, "energy_without_thermal_terms_by_ωB97M-V_kJ_per_mol": -103.9, "centre": "Si2", "centre's_charge": 1.7, "centre's_neighbours": [{"atoms": "Si2–N5", "group": "NH(Si), which leaves", "length_ang": 1.688, "bond_order": 0.91, "charge": -1.17, "hydrogen_bonds_accepted": 0}, {"atoms": "Si2–C1", "group": "CH₃", "length_ang": 1.833, "bond_order": 0.89, "charge": -0.9, "angle_from_the_leaving_atom": 121}, {"atoms": "Si2–N3", "group": "NH₃", "length_ang": 1.848, "bond_order": 0.6, "charge": -0.79, "hydrogen_bonds_accepted": 0, "angle_from_the_leaving_atom": 103}, {"atoms": "Si2–N4", "group": "NH₃", "length_ang": 1.821, "bond_order": 0.61, "charge": -0.81, "hydrogen_bonds_accepted": 0, "angle_from_the_leaving_atom": 114}, {"atoms": "Si2–O11", "group": "OH₂", "length_ang": 2.698, "bond_order": 0.09, "charge": -0.78, "hydrogen_bonds_accepted": 0, "angle_from_the_leaving_atom": 82}]}, {"point": "intermediate 4", "what": "an adduct", "molecules": "Si₂CH₁₅N₃O²⁺ + F⁻ + 3 H₂O", "free_energy_at_25_C_kJ_per_mol": {"ωB97M-V": -45.3, "PBE0-D3(BJ)": -50.3, "r²SCAN-D4": -55.8, "LC-ωPBE-D3(BJ)": -53.9, "ωB97M-V in C-PCM": -45.3}, "energy_without_thermal_terms_by_ωB97M-V_kJ_per_mol": -130.6, "centre": "Si2", "centre's_charge": 1.68, "centre's_neighbours": [{"atoms": "Si2–N5", "group": "NH(Si), which leaves", "length_ang": 1.721, "bond_order": 0.83, "charge": -1.17, "hydrogen_bonds_accepted": 0}, {"atoms": "Si2–C1", "group": "CH₃", "length_ang": 1.863, "bond_order": 0.83, "charge": -0.91, "angle_from_the_leaving_atom": 126}, {"atoms": "Si2–N3", "group": "NH₃", "length_ang": 2.014, "bond_order": 0.43, "charge": -0.76, "hydrogen_bonds_accepted": 0, "angle_from_the_leaving_atom": 92}, {"atoms": "Si2–N4", "group": "NH₃", "length_ang": 1.96, "bond_order": 0.48, "charge": -0.78, "hydrogen_bonds_accepted": 0, "angle_from_the_leaving_atom": 91}, {"atoms": "Si2–O11", "group": "OH₂", "length_ang": 1.741, "bond_order": 0.58, "charge": -0.75, "hydrogen_bonds_accepted": 0, "angle_from_the_leaving_atom": 118}]}, {"point": "saddle 5", "what": "Between the two ends of its descents, H26 moves from O10 to F7 and H31 moves from O11 to O10.", "unstable_mode_per_cm": "323i", "that_mode_mostly_changes": ["O10–H31", "O11–H31"], "free_energy_at_25_C_kJ_per_mol": {"ωB97M-V": -48.7, "PBE0-D3(BJ)": -54.0, "r²SCAN-D4": -60.0, "LC-ωPBE-D3(BJ)": -57.5, "ωB97M-V in C-PCM": -49.2}, "energy_without_thermal_terms_by_ωB97M-V_kJ_per_mol": -130.6, "note": "By ωB97M-V, with the thermal terms, it lies under a neighbouring minimum, and so is no barrier from that side.", "centre": "Si2", "centre's_charge": 1.68, "centre's_neighbours": [{"atoms": "Si2–N5", "group": "NH(Si), which leaves", "length_ang": 1.722, "bond_order": 0.83, "charge": -1.17, "hydrogen_bonds_accepted": 0}, {"atoms": "Si2–C1", "group": "CH₃", "length_ang": 1.863, "bond_order": 0.83, "charge": -0.91, "angle_from_the_leaving_atom": 125}, {"atoms": "Si2–N3", "group": "NH₃", "length_ang": 2.017, "bond_order": 0.43, "charge": -0.76, "hydrogen_bonds_accepted": 0, "angle_from_the_leaving_atom": 92}, {"atoms": "Si2–N4", "group": "NH₃", "length_ang": 1.967, "bond_order": 0.47, "charge": -0.77, "hydrogen_bonds_accepted": 0, "angle_from_the_leaving_atom": 91}, {"atoms": "Si2–O11", "group": "OH₂", "length_ang": 1.731, "bond_order": 0.6, "charge": -0.77, "hydrogen_bonds_accepted": 0, "angle_from_the_leaving_atom": 119}], "other_changing_bonds": [{"atoms": "F7–H26", "length_ang": 1.455, "bond_order": 0.19}, {"atoms": "O10–H26", "length_ang": 1.03, "bond_order": 0.65}, {"atoms": "O10–H31", "length_ang": 1.306, "bond_order": 0.34}, {"atoms": "O11–H31", "length_ang": 1.128, "bond_order": 0.5}]}, {"point": "intermediate 5", "what": "an adduct", "molecules": "Si₂CH₁₄N₃O⁺ + HF + 3 H₂O", "free_energy_at_25_C_kJ_per_mol": {"ωB97M-V": -85.2, "PBE0-D3(BJ)": -83.4, "r²SCAN-D4": -86.1, "LC-ωPBE-D3(BJ)": -88.1, "ωB97M-V in C-PCM": -87.8}, "energy_without_thermal_terms_by_ωB97M-V_kJ_per_mol": -168.3, "centre": "Si2", "centre's_charge": 1.68, "centre's_neighbours": [{"atoms": "Si2–N5", "group": "NH(Si), which leaves", "length_ang": 1.733, "bond_order": 0.79, "charge": -1.18, "hydrogen_bonds_accepted": 0}, {"atoms": "Si2–C1", "group": "CH₃", "length_ang": 1.871, "bond_order": 0.8, "charge": -0.91, "angle_from_the_leaving_atom": 121}, {"atoms": "Si2–N3", "group": "NH₃", "length_ang": 2.02, "bond_order": 0.41, "charge": -0.76, "hydrogen_bonds_accepted": 0, "angle_from_the_leaving_atom": 92}, {"atoms": "Si2–N4", "group": "NH₃", "length_ang": 1.999, "bond_order": 0.44, "charge": -0.76, "hydrogen_bonds_accepted": 0, "angle_from_the_leaving_atom": 90}, {"atoms": "Si2–O11", "group": "OH", "length_ang": 1.675, "bond_order": 0.72, "charge": -0.89, "hydrogen_bonds_accepted": 1, "angle_from_the_leaving_atom": 120}]}, {"point": "saddle 6", "what": "Between the two ends of its descents, H26 moves from O10 to N5 and H28 moves from F7 to O10.", "unstable_mode_per_cm": "982i", "that_mode_mostly_changes": ["O10–H26", "N5–H26"], "free_energy_at_25_C_kJ_per_mol": {"ωB97M-V": -44.8, "PBE0-D3(BJ)": -51.6, "r²SCAN-D4": -54.9, "LC-ωPBE-D3(BJ)": -53.2, "ωB97M-V in C-PCM": -46.0}, "energy_without_thermal_terms_by_ωB97M-V_kJ_per_mol": -125.6, "centre": "Si2", "centre's_charge": 1.68, "centre's_neighbours": [{"atoms": "Si2–N5", "group": "NH₂(Si), which leaves", "length_ang": 1.821, "bond_order": 0.63, "charge": -1.04, "hydrogen_bonds_accepted": 0}, {"atoms": "Si2–C1", "group": "CH₃", "length_ang": 1.861, "bond_order": 0.85, "charge": -0.9, "angle_from_the_leaving_atom": 120}, {"atoms": "Si2–N3", "group": "NH₃", "length_ang": 2.004, "bond_order": 0.43, "charge": -0.77, "hydrogen_bonds_accepted": 0, "angle_from_the_leaving_atom": 88}, {"atoms": "Si2–N4", "group": "NH₃", "length_ang": 2.0, "bond_order": 0.44, "charge": -0.77, "hydrogen_bonds_accepted": 0, "angle_from_the_leaving_atom": 91}, {"atoms": "Si2–O11", "group": "OH", "length_ang": 1.647, "bond_order": 0.79, "charge": -0.94, "hydrogen_bonds_accepted": 0, "angle_from_the_leaving_atom": 117}], "other_changing_bonds": [{"atoms": "N5–H26", "length_ang": 1.278, "bond_order": 0.45}, {"atoms": "O10–H26", "length_ang": 1.249, "bond_order": 0.39}, {"atoms": "O10–H28", "length_ang": 1.021, "bond_order": 0.67}]}, {"point": "intermediate 6", "what": "an adduct", "molecules": "Si₂CH₁₅N₃O²⁺ + F⁻ + 3 H₂O", "free_energy_at_25_C_kJ_per_mol": {"ωB97M-V": -71.7, "PBE0-D3(BJ)": -70.4, "r²SCAN-D4": -73.6, "LC-ωPBE-D3(BJ)": -76.2, "ωB97M-V in C-PCM": -75.6}, "energy_without_thermal_terms_by_ωB97M-V_kJ_per_mol": -164.8, "centre": "Si2", "centre's_charge": 1.69, "centre's_neighbours": [{"atoms": "Si2–N5", "group": "NH₂(Si), which leaves", "length_ang": 1.978, "bond_order": 0.45, "charge": -0.94, "hydrogen_bonds_accepted": 0}, {"atoms": "Si2–C1", "group": "CH₃", "length_ang": 1.857, "bond_order": 0.84, "charge": -0.91, "angle_from_the_leaving_atom": 96}, {"atoms": "Si2–N3", "group": "NH₃", "length_ang": 1.858, "bond_order": 0.58, "charge": -0.8, "hydrogen_bonds_accepted": 0, "angle_from_the_leaving_atom": 88}, {"atoms": "Si2–N4", "group": "NH₃", "length_ang": 1.982, "bond_order": 0.46, "charge": -0.77, "hydrogen_bonds_accepted": 0, "angle_from_the_leaving_atom": 171}, {"atoms": "Si2–O11", "group": "OH", "length_ang": 1.641, "bond_order": 0.8, "charge": -0.9, "hydrogen_bonds_accepted": 0, "angle_from_the_leaving_atom": 85}]}, {"point": "saddle 7", "what": "Between the two ends of its descents, Si2–F7 forms.", "unstable_mode_per_cm": "98i", "that_mode_mostly_changes": ["Si2–F7"], "free_energy_at_25_C_kJ_per_mol": {"ωB97M-V": -49.9, "PBE0-D3(BJ)": -42.2, "r²SCAN-D4": -46.5, "LC-ωPBE-D3(BJ)": -52.5, "ωB97M-V in C-PCM": -52.9}, "energy_without_thermal_terms_by_ωB97M-V_kJ_per_mol": -138.0, "centre": "Si2", "centre's_charge": 1.67, "centre's_neighbours": [{"atoms": "Si2–N5", "group": "NH₂(Si), which leaves", "length_ang": 1.951, "bond_order": 0.49, "charge": -0.93, "hydrogen_bonds_accepted": 0}, {"atoms": "Si2–C1", "group": "CH₃", "length_ang": 1.857, "bond_order": 0.83, "charge": -0.91, "angle_from_the_leaving_atom": 102}, {"atoms": "Si2–N3", "group": "NH₃", "length_ang": 1.944, "bond_order": 0.5, "charge": -0.76, "hydrogen_bonds_accepted": 0, "angle_from_the_leaving_atom": 159}, {"atoms": "Si2–N4", "group": "NH₃", "length_ang": 1.914, "bond_order": 0.53, "charge": -0.76, "hydrogen_bonds_accepted": 0, "angle_from_the_leaving_atom": 85}, {"atoms": "Si2–F7", "group": "F", "length_ang": 2.653, "bond_order": 0.09, "charge": -0.7, "hydrogen_bonds_accepted": 2, "angle_from_the_leaving_atom": 73}, {"atoms": "Si2–O11", "group": "OH", "length_ang": 1.672, "bond_order": 0.73, "charge": -0.91, "hydrogen_bonds_accepted": 0, "angle_from_the_leaving_atom": 90}]}, {"point": "intermediate 7", "what": "an adduct", "molecules": "Si₂CH₁₅N₃OF⁺ + 3 H₂O", "free_energy_at_25_C_kJ_per_mol": {"ωB97M-V": -120.7, "PBE0-D3(BJ)": -107.9, "r²SCAN-D4": -116.0, "LC-ωPBE-D3(BJ)": -119.2, "ωB97M-V in C-PCM": -124.8}, "energy_without_thermal_terms_by_ωB97M-V_kJ_per_mol": -213.4, "centre": "Si2", "centre's_charge": 1.7, "centre's_neighbours": [{"atoms": "Si2–N5", "group": "NH₂(Si), which leaves", "length_ang": 2.012, "bond_order": 0.43, "charge": -0.92, "hydrogen_bonds_accepted": 0}, {"atoms": "Si2–C1", "group": "CH₃", "length_ang": 1.903, "bond_order": 0.76, "charge": -0.9, "angle_from_the_leaving_atom": 91}, {"atoms": "Si2–N3", "group": "NH₃", "length_ang": 1.974, "bond_order": 0.45, "charge": -0.75, "hydrogen_bonds_accepted": 0, "angle_from_the_leaving_atom": 172}, {"atoms": "Si2–N4", "group": "NH₃", "length_ang": 2.025, "bond_order": 0.42, "charge": -0.76, "hydrogen_bonds_accepted": 0, "angle_from_the_leaving_atom": 89}, {"atoms": "Si2–F7", "group": "F", "length_ang": 1.721, "bond_order": 0.48, "charge": -0.63, "hydrogen_bonds_accepted": 0, "angle_from_the_leaving_atom": 87}, {"atoms": "Si2–O11", "group": "OH", "length_ang": 1.725, "bond_order": 0.62, "charge": -0.91, "hydrogen_bonds_accepted": 1, "angle_from_the_leaving_atom": 93}]}, {"point": "saddle 8", "what": "Between the two ends of its descents, Si2–N5 breaks.", "unstable_mode_per_cm": "67i", "that_mode_mostly_changes": ["Si2–N5"], "free_energy_at_25_C_kJ_per_mol": {"ωB97M-V": -111.4, "PBE0-D3(BJ)": -97.8, "r²SCAN-D4": -104.8, "LC-ωPBE-D3(BJ)": -104.9, "ωB97M-V in C-PCM": -117.5}, "energy_without_thermal_terms_by_ωB97M-V_kJ_per_mol": -188.7, "centre": "Si2", "centre's_charge": 1.77, "centre's_neighbours": [{"atoms": "Si2–N5", "group": "NH₂(Si), which leaves", "length_ang": 3.015, "bond_order": 0.06, "charge": -1.02, "hydrogen_bonds_accepted": 0}, {"atoms": "Si2–C1", "group": "CH₃", "length_ang": 1.871, "bond_order": 0.82, "charge": -0.9, "angle_from_the_leaving_atom": 74}, {"atoms": "Si2–N3", "group": "NH₃", "length_ang": 1.952, "bond_order": 0.47, "charge": -0.77, "hydrogen_bonds_accepted": 0, "angle_from_the_leaving_atom": 90}, {"atoms": "Si2–N4", "group": "NH₃", "length_ang": 1.967, "bond_order": 0.45, "charge": -0.76, "hydrogen_bonds_accepted": 0, "angle_from_the_leaving_atom": 81}, {"atoms": "Si2–F7", "group": "F", "length_ang": 1.667, "bond_order": 0.56, "charge": -0.57, "hydrogen_bonds_accepted": 1, "angle_from_the_leaving_atom": 70}, {"atoms": "Si2–O11", "group": "OH", "length_ang": 1.665, "bond_order": 0.72, "charge": -0.92, "hydrogen_bonds_accepted": 0, "angle_from_the_leaving_atom": 174}]}, "the products' complex"]}, "net_reaction": {"about": "That bond's reaction with the neutral reagent, between separate molecules in the continuum with no explicit water, each at 1 mol/L but for water, which is pure. Against eight measured equilibria, ωB97M-V's net reactions are 28 kJ/mol (109%) too favourable for the four in which HF replaces a borate's OH, and 6 (47%) off on average for the rest. Against the NBS tables (Wagman et al., J. Phys. Chem. Ref. Data 11, Suppl. 2, 1982), ωB97M-V in SMD hydrates a lone HF 14 kJ/mol (43%) too weakly, and a water 4 kJ/mol (16%) too strongly, which by itself makes the side with HF too high.", "smiles": "C[Si](N)(N)N[SiH3] + F >> C[Si](N)(N)F + N[SiH3]", "free_energy_at_25_C_kJ_per_mol": {"ωB97M-V": -87.0, "PBE0-D3(BJ)": -81.7, "r²SCAN-D4": -90.6, "LC-ωPBE-D3(BJ)": -82.3, "CCSD(T)": -84.4, "ωB97M-V in C-PCM": -87.7}, "energy_without_thermal_terms_by_ωB97M-V_kJ_per_mol": -80.1}, "other_saddles_or_held_points": {"about": "These are the structures' own B3LYP-D4 energies, with no thermal terms, above the reactants' complex. None is on the paths above.", "list": [{"between": ["the reactants' complex", "intermediate 2"], "is_a_saddle": true, "energy_kJ_per_mol": 37.5, "changing_bonds_ang": ["Si–F 2.36", "F–H 1.12", "O–H 1.23"]}]}, "starts_in_the_search": 9694, "doubts": ["Some of these results are doubtful; see the notes after them."], "series": ["Si–NHSiH₃, with NH₂ or CH₃ on the centre, in which what changes is the number of CH₃ groups on the centre", "Si(CH₃)(NH₂)₂–NHSiH₃ with each etchant"], "structures_ang": {"the separate cluster": ["C -0.803 -0.212 -2.099", "Si 0.226 -0.008 -0.558", "N 0.788 1.567 -0.137", "N 1.670 -0.920 -0.812", "N -0.777 -0.439 0.795", "Si -0.579 0.009 2.448", "H -1.707 0.415 -2.049", "H -0.234 0.074 -2.998", "H -1.126 -1.260 -2.221", "H 0.125 2.284 0.151", "H 1.556 1.983 -0.659", "H 1.611 -1.806 -1.311", "H 2.357 -0.991 -0.062", "H -1.529 -1.103 0.607", "H 0.823 -0.178 2.911", "H -0.931 1.430 2.718", "H -1.470 -0.845 3.276"], "the reactants' complex": ["C 0.441 1.058 -2.610", "Si -0.288 0.687 -0.977", "N -0.633 -1.080 -0.791", "N 1.003 0.883 0.293", "N -1.677 1.530 -0.526", "Si -2.428 2.963 -1.176", "F 1.447 -2.591 -0.443", "O 1.466 -2.736 2.148", "O -2.193 -0.731 1.566", "O 3.193 -0.672 -0.514", "O 0.264 -0.397 2.686", "H 0.778 2.105 -2.655", "H 1.310 0.404 -2.785", "H -0.296 0.890 -3.410", "H -1.158 -1.448 -1.595", "H -1.244 -1.219 0.047", "H 1.896 0.384 0.030", "H 1.245 1.872 0.435", "H -2.156 1.125 0.289", "H -3.829 2.680 -1.571", "H -1.639 3.375 -2.359", "H -2.437 4.056 -0.173", "H 0.721 -1.278 2.582", "H 0.961 -3.516 2.421", "H 1.451 -2.745 1.149", "H 3.863 -0.803 0.173", "H 0.235 -1.713 -0.669", "H 0.725 0.503 1.235", "H 2.628 -1.494 -0.498", "H -2.757 -1.400 1.983", "H -1.408 -0.635 2.157", "H 0.511 -0.060 3.560"], "saddle 1": ["C -1.473 2.267 1.017", "Si -0.135 1.095 0.511", "N -0.755 -0.504 1.152", "N -0.320 1.063 -1.308", "N 1.348 1.663 1.084", "Si 3.004 1.216 0.759", "F 1.446 -0.548 -0.279", "O 0.693 -2.472 -1.891", "O -1.777 -2.214 -0.857", "O 1.494 -2.240 1.729", "O -2.802 0.015 -2.031", "H -2.456 1.917 0.664", "H -1.293 3.270 0.597", "H -1.515 2.356 2.114", "H -1.474 -0.356 1.870", "H -0.005 -1.088 1.578", "H -1.272 0.719 -1.614", "H 0.392 0.464 -1.743", "H 1.253 2.511 1.647", "H 3.779 2.307 1.417", "H 3.448 -0.045 1.393", "H 3.371 1.244 -0.674", "H -3.524 0.381 -1.497", "H 0.785 -2.173 -2.808", "H 1.052 -1.731 -1.333", "H 1.701 -1.678 0.943", "H -1.189 -1.124 0.421", "H -0.215 2.009 -1.700", "H 2.137 -1.975 2.404", "H -0.916 -2.420 -1.312", "H -2.177 -3.063 -0.620", "H -2.603 -0.866 -1.631"], "intermediate 1": ["C -1.640 -2.478 -1.244", "Si -0.711 -0.980 -0.647", "N -2.246 0.217 -1.080", "N -1.062 -0.551 1.146", "N 0.325 0.038 -1.568", "Si 2.011 -0.194 -1.910", "F 0.668 -1.873 -0.062", "O -0.016 1.995 1.801", "O 2.611 1.411 1.894", "O -1.434 2.918 -0.369", "O 2.308 -1.304 2.080", "H -0.979 -3.347 -1.373", "H -2.418 -2.749 -0.510", "H -2.150 -2.276 -2.199", "H -2.421 0.212 -2.090", "H -3.128 -0.074 -0.645", "H -2.060 -0.539 1.386", "H -0.619 -1.220 1.786", "H -0.087 0.833 -2.055", "H 2.379 0.837 -2.915", "H 2.885 -0.014 -0.726", "H 2.296 -1.532 -2.486", "H 2.573 0.422 1.941", "H -0.688 0.394 1.409", "H -0.900 2.686 0.427", "H -0.259 2.345 2.671", "H 3.061 1.603 1.057", "H 0.969 1.852 1.829", "H -2.097 3.550 -0.053", "H -2.082 1.209 -0.815", "H 1.784 -1.569 1.296", "H 3.126 -1.821 2.024"], "saddle 2": ["C -1.602 -2.156 -1.711", "Si -0.888 -0.824 -0.613", "N -2.503 0.362 -0.979", "N -1.367 -0.758 1.096", "N 0.129 0.430 -1.325", "Si 1.685 0.057 -2.033", "F 0.568 -1.698 -0.173", "O 0.803 2.289 0.718", "O 3.045 1.399 1.782", "O -0.821 1.494 2.314", "O 2.269 -1.210 1.914", "H -0.952 -3.041 -1.767", "H -2.589 -2.477 -1.336", "H -1.751 -1.773 -2.734", "H -2.611 0.568 -1.977", "H -3.382 -0.077 -0.686", "H -2.371 -0.845 1.266", "H -0.904 -1.465 1.669", "H -0.365 1.142 -1.865", "H 2.013 1.186 -2.941", "H 2.748 -0.040 -1.008", "H 1.680 -1.195 -2.831", "H 3.817 1.446 1.197", "H 0.606 1.658 -0.030", "H -1.074 0.582 1.840", "H -0.029 1.959 1.567", "H 2.817 0.435 1.838", "H 1.699 2.006 1.083", "H -1.620 2.046 2.319", "H -2.456 1.267 -0.497", "H 1.641 -1.390 1.181", "H 1.764 -1.380 2.723"], "intermediate 2": ["C -1.522 -2.151 -1.771", "Si -0.860 -0.842 -0.612", "N -2.488 0.327 -0.991", "N -1.351 -0.802 1.075", "N 0.154 0.444 -1.305", "Si 1.676 0.040 -2.087", "F 0.611 -1.698 -0.183", "O 0.831 2.222 0.635", "O 3.015 1.374 1.630", "O -0.934 1.604 2.339", "O 2.360 -1.235 1.854", "H -0.881 -3.044 -1.799", "H -2.534 -2.463 -1.466", "H -1.599 -1.753 -2.797", "H -2.592 0.543 -1.987", "H -3.361 -0.130 -0.710", "H -2.353 -0.866 1.259", "H -0.879 -1.482 1.670", "H -0.358 1.134 -1.859", "H 1.988 1.167 -3.003", "H 2.772 -0.081 -1.101", "H 1.602 -1.207 -2.886", "H 3.194 1.742 2.509", "H 0.596 1.543 -0.097", "H -1.123 0.713 1.904", "H 0.107 2.078 1.364", "H 2.817 0.408 1.775", "H 1.732 1.920 1.049", "H -1.759 2.110 2.271", "H -2.459 1.226 -0.497", "H 1.711 -1.410 1.139", "H 1.885 -1.432 2.676"], "saddle 3": ["C -1.449 -2.083 -1.852", "Si -0.870 -0.834 -0.593", "N -2.478 0.340 -0.988", "N -1.393 -0.830 1.072", "N 0.173 0.512 -1.227", "Si 1.693 0.062 -2.055", "F 0.604 -1.663 -0.156", "O 0.818 2.162 0.575", "O 3.074 1.319 1.635", "O -0.987 1.603 2.394", "O 2.333 -1.285 1.930", "H -0.818 -2.983 -1.862", "H -2.487 -2.387 -1.644", "H -1.434 -1.641 -2.863", "H -2.561 0.584 -1.981", "H -3.354 -0.132 -0.743", "H -2.396 -0.859 1.253", "H -0.932 -1.509 1.677", "H -0.348 1.154 -1.833", "H 2.017 1.200 -2.948", "H 2.768 -0.107 -1.059", "H 1.520 -1.164 -2.861", "H 3.254 1.708 2.504", "H 0.515 1.348 -0.254", "H -1.167 0.723 1.953", "H 0.129 2.071 1.304", "H 2.849 0.368 1.811", "H 1.695 1.885 0.992", "H -1.818 2.097 2.329", "H -2.472 1.225 -0.468", "H 1.688 -1.436 1.208", "H 1.837 -1.449 2.747"], "intermediate 3": ["C 0.907 -1.197 0.321", "Si 0.980 0.665 0.355", "N 2.107 0.725 -1.247", "N -0.230 1.630 -0.419", "N -0.013 0.815 2.089", "Si 0.841 0.278 3.583", "F 2.254 1.346 1.160", "O -2.461 -0.709 1.725", "O -2.334 -0.195 -0.998", "O -1.270 -1.992 -2.779", "O 0.885 -0.480 -3.575", "H 1.893 -1.614 0.586", "H 0.673 -1.535 -0.701", "H 0.160 -1.627 1.001", "H 1.645 0.330 -2.092", "H 2.967 0.185 -1.108", "H -1.612 0.479 -0.881", "H -0.834 2.237 0.131", "H -0.293 1.795 2.225", "H 1.635 1.421 4.075", "H 1.697 -0.872 3.238", "H -0.183 -0.116 4.575", "H -0.911 0.294 1.989", "H -3.243 -0.285 2.110", "H -2.542 -0.562 0.753", "H -0.980 -2.767 -2.275", "H 2.406 1.677 -1.483", "H -1.691 -1.395 -2.112", "H -0.022 2.081 -1.309", "H -3.083 0.290 -1.378", "H 0.544 0.133 -4.243", "H 0.108 -1.036 -3.317"], "held point 1": ["C 1.479 -2.660 0.961", "Si 0.313 -1.322 1.406", "N 0.834 0.227 0.606", "N -1.370 -1.497 1.195", "N -0.409 -1.530 -1.928", "Si 0.995 -1.388 -2.929", "F 0.497 -0.950 2.969", "O -0.087 4.001 0.117", "O -2.840 0.898 0.619", "O 0.656 2.456 2.253", "O -0.921 1.687 -1.115", "H 2.519 -2.342 1.140", "H 1.271 -3.551 1.575", "H 1.370 -2.934 -0.098", "H 0.838 1.035 1.291", "H 1.783 0.171 0.215", "H -1.885 -1.875 1.993", "H -1.678 -1.963 0.341", "H -1.061 -0.746 -1.919", "H 0.733 -1.251 -4.390", "H 1.819 -2.604 -2.726", "H 1.749 -0.186 -2.495", "H -2.845 1.489 1.387", "H -0.369 3.238 -0.444", "H -0.934 -2.403 -1.985", "H 0.648 4.412 -0.364", "H -1.720 1.451 -0.575", "H -2.341 0.097 0.914", "H 0.450 3.115 1.542", "H 1.484 2.759 2.655", "H -1.189 1.617 -2.043", "H 0.212 0.549 -0.167"], "the products' complex": ["C -2.369 0.168 0.385", "Si -1.017 -0.283 1.579", "N -0.652 1.565 2.115", "N -1.323 -2.224 1.304", "N 0.103 0.158 -2.608", "Si -0.166 1.860 -2.352", "F -1.440 -0.556 3.144", "O 2.702 -0.568 -1.727", "O 0.569 -0.420 1.163", "O 2.696 1.198 0.497", "O 1.619 -2.487 -0.131", "H -2.381 1.235 0.120", "H -2.280 -0.422 -0.541", "H -3.345 -0.079 0.835", "H -1.481 2.030 2.499", "H 0.079 1.629 2.833", "H -2.293 -2.483 1.510", "H -0.734 -2.806 1.909", "H -0.453 -0.474 -2.027", "H 0.765 2.595 -3.241", "H 0.136 2.164 -0.934", "H -1.553 2.320 -2.639", "H 0.925 -1.255 0.747", "H -1.138 -2.526 0.341", "H 1.889 0.721 0.799", "H 2.297 -2.975 0.360", "H 1.819 -0.306 -2.101", "H 0.028 -0.159 -3.577", "H 2.371 2.052 0.175", "H -0.334 2.135 1.323", "H 2.116 -1.893 -0.755", "H 2.844 0.087 -1.007"], "saddle 4": ["C 0.268 -0.698 1.249", "Si -0.189 0.915 0.508", "N -1.892 1.243 1.150", "N -0.676 0.791 -1.242", "N 0.652 2.325 0.902", "Si 2.343 2.619 1.223", "F -2.095 -1.321 -1.662", "O -0.333 -3.226 -1.709", "O 2.200 -2.243 -1.487", "O -3.492 -0.922 0.478", "O 2.107 0.381 -0.804", "H -0.186 -0.772 2.250", "H -0.115 -1.525 0.633", "H 1.356 -0.805 1.346", "H -2.547 0.431 0.956", "H -1.886 1.381 2.169", "H -1.206 1.608 -1.573", "H 0.166 0.723 -1.827", "H 0.076 3.169 0.963", "H 2.393 3.786 2.139", "H 3.119 2.960 0.007", "H 2.945 1.442 1.886", "H -1.279 -0.087 -1.449", "H -1.032 -2.515 -1.670", "H 2.638 -2.755 -0.790", "H -3.003 -1.178 -0.354", "H -2.334 2.082 0.751", "H -0.549 -3.837 -0.988", "H -3.375 -1.667 1.088", "H 2.171 -0.575 -1.066", "H 2.476 0.881 -1.546", "H 1.278 -2.610 -1.534"], "intermediate 4": ["C -1.082 -1.121 2.466", "Si -0.537 -0.452 0.815", "N -1.978 0.951 0.888", "N 1.035 -1.622 0.737", "N -1.078 -1.011 -0.719", "Si -2.414 -0.646 -1.768", "F 2.875 -0.707 -1.122", "O 1.511 0.784 -2.719", "O 0.279 2.447 -1.071", "O 3.031 0.833 0.860", "O 0.536 0.919 0.856", "H -0.609 -0.531 3.270", "H -0.781 -2.170 2.602", "H -2.172 -1.054 2.600", "H -2.927 0.563 0.914", "H -1.961 1.657 0.142", "H 1.694 -1.399 -0.044", "H 0.759 -2.604 0.639", "H -0.490 -1.737 -1.129", "H -3.713 -0.771 -1.056", "H -2.343 0.739 -2.300", "H -2.366 -1.608 -2.893", "H 1.588 -1.576 1.599", "H 0.747 1.884 -1.761", "H 0.860 0.218 -3.161", "H 3.121 0.217 0.059", "H -1.875 1.478 1.762", "H 2.036 0.170 -2.121", "H 3.471 0.389 1.601", "H 0.791 3.267 -0.992", "H 1.584 0.846 0.966", "H 0.408 1.648 0.079"], "saddle 5": ["C -1.093 -1.116 2.457", "Si -0.526 -0.452 0.811", "N -2.009 0.915 0.831", "N 1.070 -1.601 0.780", "N -1.027 -1.051 -0.723", "Si -2.363 -0.746 -1.790", "F 2.958 -0.622 -1.050", "O 1.531 0.788 -2.697", "O 0.190 2.472 -1.105", "O 2.947 0.926 0.872", "O 0.521 0.926 0.863", "H -0.775 -2.158 2.610", "H -2.187 -1.070 2.567", "H -0.651 -0.509 3.266", "H -2.949 0.505 0.850", "H -1.994 1.604 0.070", "H 1.736 -1.381 0.009", "H 0.814 -2.590 0.694", "H -0.410 -1.764 -1.114", "H -3.665 -0.916 -1.094", "H -2.339 0.637 -2.333", "H -2.265 -1.713 -2.907", "H 1.609 -1.531 1.650", "H 0.694 1.912 -1.764", "H 0.904 0.186 -3.125", "H 3.095 0.290 0.076", "H -1.934 1.463 1.696", "H 2.075 0.212 -2.085", "H 3.368 0.522 1.647", "H 0.666 3.315 -1.050", "H 1.645 0.900 0.960", "H 0.359 1.644 0.127"], "intermediate 5": ["C -1.178 -1.234 2.442", "Si -0.540 -0.402 0.892", "N -2.036 0.950 1.006", "N 1.045 -1.615 0.783", "N -1.052 -0.919 -0.681", "Si -2.422 -0.591 -1.689", "F 2.870 -0.620 -1.388", "O 1.500 0.743 -2.782", "O 0.306 2.496 -1.197", "O 3.173 0.883 0.916", "O 0.459 0.932 1.046", "H -0.954 -0.606 3.320", "H -0.734 -2.225 2.616", "H -2.272 -1.358 2.398", "H -2.984 0.560 0.990", "H -1.995 1.689 0.296", "H 1.678 -1.401 -0.001", "H 0.765 -2.596 0.684", "H -0.425 -1.587 -1.130", "H -3.701 -0.814 -0.964", "H -2.449 0.813 -2.178", "H -2.350 -1.505 -2.853", "H 1.612 -1.566 1.635", "H 1.032 1.428 -2.213", "H 0.800 0.216 -3.200", "H 3.265 0.352 0.098", "H -1.951 1.433 1.906", "H 2.254 -0.032 -2.007", "H 3.664 0.391 1.592", "H 0.813 3.316 -1.092", "H 1.443 0.834 1.082", "H 0.363 2.036 -0.324"], "saddle 6": ["C -2.734 1.030 -0.241", "Si -1.076 0.307 0.197", "N -1.806 -1.545 -0.038", "N -0.255 2.109 0.474", "N 0.128 -0.067 -1.118", "Si 0.796 1.109 -2.294", "F 1.856 -0.140 2.307", "O 0.472 -3.522 0.356", "O 2.534 2.192 1.373", "O 1.979 -1.289 0.087", "O -0.658 -0.121 1.731", "H -3.510 0.598 0.410", "H -2.987 0.747 -1.277", "H -2.786 2.125 -0.163", "H -2.519 -1.720 0.677", "H -1.086 -2.275 0.091", "H 0.760 2.137 0.692", "H -0.716 2.501 1.302", "H -0.224 -0.856 -1.673", "H 1.325 0.315 -3.421", "H 1.868 1.869 -1.622", "H -0.278 2.023 -2.745", "H -0.426 2.796 -0.268", "H 0.491 -3.956 1.224", "H 0.606 -4.240 -0.284", "H 1.098 -0.649 -0.524", "H -2.259 -1.721 -0.941", "H 2.019 -0.869 1.017", "H 1.559 -2.180 0.210", "H 3.172 2.041 0.660", "H 0.293 -0.044 2.036", "H 2.366 1.293 1.766"], "intermediate 6": ["C 1.254 0.545 -2.403", "Si 0.448 0.218 -0.762", "N 0.677 1.578 0.482", "N 2.106 -0.576 -0.019", "N -1.301 1.020 -1.215", "Si -2.362 -0.007 -2.259", "F -0.428 0.760 2.696", "O -2.637 1.105 1.338", "O 0.499 -3.143 1.161", "O 1.318 -1.140 2.795", "O -0.418 -1.113 -0.347", "H 0.593 1.020 -3.141", "H 1.628 -0.400 -2.828", "H 2.126 1.202 -2.251", "H 0.230 2.463 0.217", "H 0.245 1.293 1.427", "H 2.935 0.014 -0.150", "H 2.320 -1.467 -0.480", "H -1.856 0.977 1.941", "H -3.206 0.913 -3.053", "H -1.506 -0.811 -3.153", "H -3.192 -0.846 -1.377", "H 2.037 -0.781 0.995", "H 0.773 -2.553 1.907", "H -3.035 1.945 1.609", "H -1.180 1.950 -1.636", "H 1.660 1.806 0.670", "H 0.626 -0.421 2.855", "H 1.760 -1.173 3.656", "H -0.245 -3.663 1.501", "H -0.046 -1.892 0.145", "H -1.821 1.176 -0.320"], "saddle 7": ["C 1.423 -1.695 -1.025", "Si 0.095 -0.520 -0.473", "N -0.974 -0.490 -2.096", "N 0.798 1.153 -1.082", "N 0.755 0.032 1.278", "Si 0.685 -1.225 2.577", "F -1.415 1.506 0.336", "O -2.815 1.777 -1.826", "O 3.282 1.248 0.463", "O -3.130 0.000 1.494", "O -1.106 -1.409 0.275", "H 1.772 -1.436 -2.038", "H 2.298 -1.679 -0.357", "H 1.038 -2.726 -1.054", "H 1.710 0.428 1.210", "H -0.440 -0.351 -2.961", "H 0.885 1.232 -2.100", "H 1.737 1.339 -0.689", "H 0.144 0.824 1.534", "H -0.674 -1.238 3.142", "H 1.079 -2.521 1.997", "H 1.666 -0.807 3.605", "H 0.167 1.900 -0.760", "H -1.714 0.240 -2.087", "H -3.738 1.547 -1.645", "H -3.011 0.006 2.456", "H -1.457 -1.389 -2.192", "H -2.363 1.770 -0.939", "H -2.536 0.722 1.147", "H 4.039 0.693 0.217", "H -1.866 -0.977 0.731", "H 3.668 2.044 0.861"], "intermediate 7": ["C -1.498 -0.369 1.996", "Si -0.018 -0.718 0.852", "N 1.229 -1.133 2.325", "N -0.466 -2.692 0.865", "N -1.181 -0.506 -0.776", "Si -0.461 -0.807 -2.401", "F 1.224 -1.224 -0.227", "O -1.094 2.587 -0.511", "O 0.916 3.310 -2.230", "O 2.687 1.737 -0.807", "O 0.526 0.917 0.773", "H -2.352 -1.034 1.789", "H -1.850 0.666 1.863", "H -1.243 -0.491 3.061", "H 2.150 -1.426 1.984", "H 0.911 -1.857 2.977", "H -1.236 -2.950 0.240", "H 0.331 -3.271 0.584", "H -2.041 -1.059 -0.666", "H 0.672 0.113 -2.592", "H -0.082 -2.230 -2.482", "H -1.517 -0.515 -3.400", "H -0.756 -3.012 1.794", "H -1.512 0.469 -0.737", "H 2.116 2.287 -1.398", "H 1.340 1.082 0.248", "H 1.380 -0.289 2.885", "H -1.526 3.250 0.048", "H 3.037 1.039 -1.380", "H 0.696 2.955 -3.105", "H -0.504 2.057 0.095", "H 0.125 3.116 -1.668"], "saddle 8": ["C -1.112 -0.557 2.402", "Si 0.424 0.201 1.650", "N -0.624 1.635 0.841", "N 1.535 -1.364 2.077", "N -0.640 -1.723 -0.413", "Si 0.508 -2.200 -1.614", "F 1.356 0.288 0.270", "O 1.636 1.898 -2.021", "O -2.265 0.687 -1.372", "O -0.689 1.527 -3.437", "O 1.149 1.182 2.783", "H -0.990 -1.610 2.691", "H -1.984 -0.481 1.738", "H -1.339 0.023 3.314", "H -1.225 1.310 0.057", "H -0.037 2.390 0.471", "H 2.534 -1.205 1.908", "H 1.270 -2.183 1.521", "H -1.074 -2.456 0.148", "H 0.876 -1.006 -2.407", "H 1.711 -2.753 -0.940", "H 0.026 -3.247 -2.561", "H 1.439 -1.634 3.061", "H 1.758 2.811 -1.716", "H 0.169 1.669 -2.965", "H -1.757 0.987 -2.168", "H -1.249 2.065 1.530", "H 1.562 1.368 -1.206", "H -0.508 0.822 -4.077", "H -1.357 -1.054 -0.708", "H 2.037 1.520 2.597", "H -3.141 1.091 -1.456"]}, "notes_on_the_results": {"doubts": ["Another path's highest level is nearly as low, and its barrier differs by over 10 kJ/mol. Which of the two is taken is uncertain."]}, "run_times": ["search by a learned potential (OrbMol-v2) plus a model of solvation (32 atoms): 1,249 s on 32 vCPUs (AMD EPYC).", "convergence of saddles, with the descents to their ends, by B3LYP-D4 in C-PCM water, in PySCF, 10 runs (32 atoms): 447 to 911 s each on 8 vCPUs (AMD EPYC, Intel Xeon).", "relaxation of the lowest candidates by B3LYP-D4 in C-PCM water, in PySCF, 10 runs (32 atoms): 109 to 543 s each on 8 vCPUs (AMD EPYC, Intel Xeon).", "vibrations by B3LYP-D4 in C-PCM water, in PySCF, 18 runs (32 atoms): 551 to 1,319 s each on 32 vCPUs (AMD EPYC, Intel Xeon).", "search by a learned potential (OrbMol-v2) plus a model of solvation, 3 runs (12 to 17 atoms): 130 to 392 s each on 16 vCPUs (AMD EPYC).", "relaxation of the lowest candidates by B3LYP-D4 in C-PCM water, in PySCF, 5 runs (2 to 17 atoms): 12 to 327 s each on 4 vCPUs (AMD EPYC, Intel Xeon).", "vibrations by B3LYP-D4 in C-PCM water, in PySCF (17 atoms): 150 s on 16 vCPUs (AMD EPYC).", "vibrations by B3LYP-D4 in C-PCM water, in PySCF, 4 runs (2 to 15 atoms): 7 to 311 s each on 4 vCPUs (AMD EPYC).", "search by a learned potential (OrbMol-v2) plus a model of solvation, 2 runs (2 to 7 atoms): 11 to 22 s each on 4 vCPUs (AMD EPYC).", "def2-TZVPD single points in PySCF, in four functionals in SMD water, and in ωB97M-V also in C-PCM and a vacuum, 23 runs (2 to 32 atoms): 11 to 1,482 s each on 4 vCPUs (AMD EPYC, Intel Xeon)."]}